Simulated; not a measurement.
{"formula": "CsPbPS4", "space_group": "Pnma", "property": "infrared spectrum", "method": {"name": "r²SCAN+rVV10, from the harmonic vibrations at Γ and the Born charges, with the response to a field in r²SCAN", "program": "dft", "known_error": "In our tests of r²SCAN on 200 measured infrared and Raman lines of 41 crystals, half of the frequencies were within 1.6% and nine in ten within 7%, soft ones worst, but no intensity was compared with a measurement."}, "notes": ["By symmetry, the optical modes are 13Ag + 8B1g + 13B2g + 8B3g, seen in Raman spectra alone; 12B1u + 7B2u + 12B3u, seen in infrared spectra alone; and 8Au, seen in neither.", "Only a few kinds of bond are examined in naming a mode's motion, so it may also stretch others.", "The lines are at their harmonic, transverse frequencies, and a negative one is imaginary. Stability away from Γ wasn't calculated. Intensities are areas, averaged over directions and for a mole of the formula as it's written. A relative one has the largest as 100, and is null where symmetry forbids the line. Brackets give the direction of the field that is absorbed. Only the main shares of the kinetic energy are given.", "The values leave out spin–orbit coupling.", "The remaining notes are on the crystal's structure and ground state.", "The gap in r²SCAN+rVV10 is typically 20 to 30% too narrow, by our tests.", "With spin–orbit coupling a gap in r²SCAN+rVV10 is usually too narrow, so it needn't be nearer the real one than the gap without."], "values": {"infrared_active_lines": 31, "strongest_line_cm-1": null, "as_calculated_for_the_unstable_structure": {"strongest_line_cm-1": 534, "its_intensity_km_per_mol": 514, "total_intensity_km_per_mol": 2141, "highest_polar_longitudinal_frequency_cm-1": 587, "lines": [{"frequency_cm-1": -38, "symmetry": "Au", "relative_intensity": null, "raman_active": false, "kinetic_energy": "S 51%, Pb 40%"}, {"frequency_cm-1": -36, "symmetry": "B2u (∥ b)", "relative_intensity": 21, "raman_active": false, "kinetic_energy": "S 53%, Pb 39%"}, {"frequency_cm-1": 11, "symmetry": "B3u (∥ a)", "relative_intensity": 0, "raman_active": false, "kinetic_energy": "Pb 48%, S 29%, Cs 15%"}, {"frequency_cm-1": 23, "symmetry": "Ag", "relative_intensity": null, "raman_active": true, "kinetic_energy": "Cs 96%"}, {"frequency_cm-1": 24, "symmetry": "Au", "relative_intensity": null, "raman_active": false, "kinetic_energy": "Pb 51%, S 31%"}, {"frequency_cm-1": 26, "symmetry": "B1g", "relative_intensity": null, "raman_active": true, "kinetic_energy": "Pb 89%"}, {"frequency_cm-1": 27, "symmetry": "B3g", "relative_intensity": null, "raman_active": true, "kinetic_energy": "Pb 87%"}, {"frequency_cm-1": 28, "symmetry": "B1u (∥ c)", "relative_intensity": 1, "raman_active": false, "kinetic_energy": "Cs 74%, Pb 18%"}, {"frequency_cm-1": 31, "symmetry": "B2g", "relative_intensity": null, "raman_active": true, "kinetic_energy": "Cs 92%"}, {"frequency_cm-1": 36, "symmetry": "B3u (∥ a)", "relative_intensity": 0, "raman_active": false, "kinetic_energy": "Cs 83%"}, {"frequency_cm-1": 37, "symmetry": "B3g", "relative_intensity": null, "raman_active": true, "kinetic_energy": "Cs 76%, S 17%"}, {"frequency_cm-1": 42, "symmetry": "B1u (∥ c)", "relative_intensity": 0, "raman_active": false, "kinetic_energy": "Pb 71%, S 24%"}, {"frequency_cm-1": 44, "symmetry": "B2g", "relative_intensity": null, "raman_active": true, "kinetic_energy": "Pb 91%"}, {"frequency_cm-1": 44, "symmetry": "Ag", "relative_intensity": null, "raman_active": true, "kinetic_energy": "Pb 94%"}, {"frequency_cm-1": 51, "symmetry": "B1g", "relative_intensity": null, "raman_active": true, "kinetic_energy": "Cs 77%, S 16%"}, {"frequency_cm-1": 53, "symmetry": "B2u (∥ b)", "relative_intensity": 4, "raman_active": false, "kinetic_energy": "Cs 58%, S 28%"}, {"frequency_cm-1": 54, "symmetry": "Ag", "relative_intensity": null, "raman_active": true, "kinetic_energy": "Pb 73%, S 16%"}, {"frequency_cm-1": 54, "symmetry": "B2g", "relative_intensity": null, "raman_active": true, "kinetic_energy": "Pb 77%, S 15%"}, {"frequency_cm-1": 57, "symmetry": "Au", "relative_intensity": null, "raman_active": false, "kinetic_energy": "Cs 71%, S 26%"}, {"frequency_cm-1": 62, "symmetry": "Ag", "relative_intensity": null, "raman_active": true, "kinetic_energy": "Cs 86%"}, {"frequency_cm-1": 69, "symmetry": "B1u (∥ c)", "relative_intensity": 0, "raman_active": false, "kinetic_energy": "Cs 97%"}, {"frequency_cm-1": 72, "symmetry": "B2g", "relative_intensity": null, "raman_active": true, "kinetic_energy": "Cs 82%"}, {"frequency_cm-1": 77, "symmetry": "B3u (∥ a)", "relative_intensity": 2, "raman_active": false, "kinetic_energy": "Cs 66%, Pb 31%"}, {"frequency_cm-1": 91, "symmetry": "B3u (∥ a)", "relative_intensity": 1, "raman_active": false, "kinetic_energy": "S 53%, Pb 37%", "motion": "shifts PS₄ groups"}, {"frequency_cm-1": 92, "symmetry": "B1u (∥ c)", "relative_intensity": 60, "raman_active": false, "kinetic_energy": "S 53%, Pb 37%", "motion": "shifts PS₄ groups"}, {"frequency_cm-1": 97, "symmetry": "Ag", "relative_intensity": null, "raman_active": true, "kinetic_energy": "S 70%, Pb 19%", "motion": "shifts PS₄ groups"}, {"frequency_cm-1": 98, "symmetry": "B3g", "relative_intensity": null, "raman_active": true, "kinetic_energy": "S 76%, P 17%", "motion": "shifts PS₄ groups"}, {"frequency_cm-1": 99, "symmetry": "B2g", "relative_intensity": null, "raman_active": true, "kinetic_energy": "S 64%, Pb 18%", "motion": "shifts PS₄ groups"}, {"frequency_cm-1": 99, "symmetry": "B1g", "relative_intensity": null, "raman_active": true, "kinetic_energy": "S 76%, P 17%", "motion": "shifts PS₄ groups"}, {"frequency_cm-1": 104, "symmetry": "B2u (∥ b)", "relative_intensity": 6, "raman_active": false, "kinetic_energy": "S 93%", "motion": "turns PS₄ groups"}, {"frequency_cm-1": 106, "symmetry": "Au", "relative_intensity": null, "raman_active": false, "kinetic_energy": "S 87%", "motion": "turns PS₄ groups"}, {"frequency_cm-1": 109, "symmetry": "B3u (∥ a)", "relative_intensity": 22, "raman_active": false, "kinetic_energy": "S 47%, Pb 27%, P 21%", "motion": "shifts PS₄ groups"}, {"frequency_cm-1": 117, "symmetry": "B1g", "relative_intensity": null, "raman_active": true, "kinetic_energy": "S 86%", "motion": "turns PS₄ groups"}, {"frequency_cm-1": 117, "symmetry": "B3g", "relative_intensity": null, "raman_active": true, "kinetic_energy": "S 88%", "motion": "turns PS₄ groups"}, {"frequency_cm-1": 124, "symmetry": "Ag", "relative_intensity": null, "raman_active": true, "kinetic_energy": "S 70%, P 21%", "motion": "shifts PS₄ groups"}, {"frequency_cm-1": 124, "symmetry": "B2g", "relative_intensity": null, "raman_active": true, "kinetic_energy": "S 69%, P 22%", "motion": "shifts PS₄ groups"}, {"frequency_cm-1": 130, "symmetry": "B1u (∥ c)", "relative_intensity": 0, "raman_active": false, "kinetic_energy": "S 48%, P 26%, Pb 25%", "motion": "shifts PS₄ groups"}, {"frequency_cm-1": 132, "symmetry": "Au", "relative_intensity": null, "raman_active": false, "kinetic_energy": "S 85%", "motion": "turns PS₄ groups"}, {"frequency_cm-1": 133, "symmetry": "B1g", "relative_intensity": null, "raman_active": true, "kinetic_energy": "S 94%", "motion": "turns PS₄ groups"}, {"frequency_cm-1": 134, "symmetry": "B3g", "relative_intensity": null, "raman_active": true, "kinetic_energy": "S 89%", "motion": "turns PS₄ groups"}, {"frequency_cm-1": 135, "symmetry": "B2u (∥ b)", "relative_intensity": 9, "raman_active": false, "kinetic_energy": "S 80%", "motion": "turns PS₄ groups"}, {"frequency_cm-1": 137, "symmetry": "B2g", "relative_intensity": null, "raman_active": true, "kinetic_energy": "S 91%", "motion": "turns PS₄ groups"}, {"frequency_cm-1": 137, "symmetry": "Ag", "relative_intensity": null, "raman_active": true, "kinetic_energy": "S 91%", "motion": "turns PS₄ groups"}, {"frequency_cm-1": 150, "symmetry": "B1u (∥ c)", "relative_intensity": 2, "raman_active": false, "kinetic_energy": "S 97%", "motion": "turns PS₄ groups"}, {"frequency_cm-1": 150, "symmetry": "B3u (∥ a)", "relative_intensity": 0, "raman_active": false, "kinetic_energy": "S 97%", "motion": "turns PS₄ groups"}, {"frequency_cm-1": 192, "symmetry": "B1g", "relative_intensity": null, "raman_active": true, "kinetic_energy": "S 97%", "motion": "bends PS₄ groups"}, {"frequency_cm-1": 193, "symmetry": "B3g", "relative_intensity": null, "raman_active": true, "kinetic_energy": "S 99%", "motion": "bends PS₄ groups"}, {"frequency_cm-1": 199, "symmetry": "B2u (∥ b)", "relative_intensity": 2, "raman_active": false, "kinetic_energy": "S 99%", "motion": "bends PS₄ groups"}, {"frequency_cm-1": 199, "symmetry": "Au", "relative_intensity": null, "raman_active": false, "kinetic_energy": "S 98%", "motion": "bends PS₄ groups"}, {"frequency_cm-1": 210, "symmetry": "Ag", "relative_intensity": null, "raman_active": true, "kinetic_energy": "S 99%", "motion": "bends PS₄ groups"}, {"frequency_cm-1": 210, "symmetry": "B2g", "relative_intensity": null, "raman_active": true, "kinetic_energy": "S 99%", "motion": "bends PS₄ groups"}, {"frequency_cm-1": 223, "symmetry": "B3u (∥ a)", "relative_intensity": 0, "raman_active": false, "kinetic_energy": "S 98%", "motion": "bends PS₄ groups"}, {"frequency_cm-1": 224, "symmetry": "B1u (∥ c)", "relative_intensity": 4, "raman_active": false, "kinetic_energy": "S 99%", "motion": "bends PS₄ groups"}, {"frequency_cm-1": 250, "symmetry": "B1g", "relative_intensity": null, "raman_active": true, "kinetic_energy": "S 84%, P 16%", "motion": "bends PS₄ groups"}, {"frequency_cm-1": 250, "symmetry": "B3g", "relative_intensity": null, "raman_active": true, "kinetic_energy": "S 84%, P 16%", "motion": "bends PS₄ groups"}, {"frequency_cm-1": 253, "symmetry": "Au", "relative_intensity": null, "raman_active": false, "kinetic_energy": "S 83%, P 17%", "motion": "bends PS₄ groups"}, {"frequency_cm-1": 253, "symmetry": "B2u (∥ b)", "relative_intensity": 7, "raman_active": false, "kinetic_energy": "S 83%, P 17%", "motion": "bends PS₄ groups"}, {"frequency_cm-1": 257, "symmetry": "B3u (∥ a)", "relative_intensity": 1, "raman_active": false, "kinetic_energy": "S 83%, P 16%", "motion": "bends PS₄ groups"}, {"frequency_cm-1": 258, "symmetry": "Ag", "relative_intensity": null, "raman_active": true, "kinetic_energy": "S 83%, P 17%", "motion": "bends PS₄ groups"}, {"frequency_cm-1": 258, "symmetry": "B2g", "relative_intensity": null, "raman_active": true, "kinetic_energy": "S 83%, P 17%", "motion": "bends PS₄ groups"}, {"frequency_cm-1": 258, "symmetry": "B1u (∥ c)", "relative_intensity": 21, "raman_active": false, "kinetic_energy": "S 83%, P 17%", "motion": "bends PS₄ groups"}, {"frequency_cm-1": 280, "symmetry": "B3u (∥ a)", "relative_intensity": 5, "raman_active": false, "kinetic_energy": "S 88%", "motion": "bends PS₄ groups"}, {"frequency_cm-1": 282, "symmetry": "B1u (∥ c)", "relative_intensity": 3, "raman_active": false, "kinetic_energy": "S 89%", "motion": "bends PS₄ groups"}, {"frequency_cm-1": 283, "symmetry": "Ag", "relative_intensity": null, "raman_active": true, "kinetic_energy": "S 89%", "motion": "bends PS₄ groups"}, {"frequency_cm-1": 284, "symmetry": "B2g", "relative_intensity": null, "raman_active": true, "kinetic_energy": "S 90%", "motion": "bends PS₄ groups"}, {"frequency_cm-1": 422, "symmetry": "Ag", "relative_intensity": null, "raman_active": true, "kinetic_energy": "S 100%", "motion": "stretches P–S symmetrically"}, {"frequency_cm-1": 422, "symmetry": "B2g", "relative_intensity": null, "raman_active": true, "kinetic_energy": "S 100%", "motion": "stretches P–S symmetrically"}, {"frequency_cm-1": 422, "symmetry": "B3u (∥ a)", "relative_intensity": 0, "raman_active": false, "kinetic_energy": "S 100%", "motion": "stretches P–S symmetrically"}, {"frequency_cm-1": 422, "symmetry": "B1u (∥ c)", "relative_intensity": 1, "raman_active": false, "kinetic_energy": "S 100%", "motion": "stretches P–S symmetrically"}, {"frequency_cm-1": 528, "symmetry": "Ag", "relative_intensity": null, "raman_active": true, "kinetic_energy": "P 63%, S 37%", "motion": "stretches P–S antisymmetrically"}, {"frequency_cm-1": 529, "symmetry": "B2g", "relative_intensity": null, "raman_active": true, "kinetic_energy": "P 63%, S 37%", "motion": "stretches P–S antisymmetrically"}, {"frequency_cm-1": 530, "symmetry": "B1g", "relative_intensity": null, "raman_active": true, "kinetic_energy": "P 61%, S 39%", "motion": "stretches P–S antisymmetrically"}, {"frequency_cm-1": 530, "symmetry": "B3g", "relative_intensity": null, "raman_active": true, "kinetic_energy": "P 61%, S 39%", "motion": "stretches P–S antisymmetrically"}, {"frequency_cm-1": 533, "symmetry": "Au", "relative_intensity": null, "raman_active": false, "kinetic_energy": "P 62%, S 38%", "motion": "stretches P–S antisymmetrically"}, {"frequency_cm-1": 534, "symmetry": "B2u (∥ b)", "relative_intensity": 100, "raman_active": false, "kinetic_energy": "P 62%, S 38%", "motion": "stretches P–S antisymmetrically"}, {"frequency_cm-1": 537, "symmetry": "B3u (∥ a)", "relative_intensity": 21, "raman_active": false, "kinetic_energy": "P 62%, S 38%", "motion": "stretches P–S antisymmetrically"}, {"frequency_cm-1": 542, "symmetry": "B1u (∥ c)", "relative_intensity": 48, "raman_active": false, "kinetic_energy": "P 61%, S 38%", "motion": "stretches P–S antisymmetrically"}, {"frequency_cm-1": 560, "symmetry": "Ag", "relative_intensity": null, "raman_active": true, "kinetic_energy": "P 64%, S 36%", "motion": "stretches P–S antisymmetrically"}, {"frequency_cm-1": 567, "symmetry": "B2g", "relative_intensity": null, "raman_active": true, "kinetic_energy": "P 64%, S 36%", "motion": "stretches P–S antisymmetrically"}, {"frequency_cm-1": 568, "symmetry": "B1u (∥ c)", "relative_intensity": 62, "raman_active": false, "kinetic_energy": "P 64%, S 36%", "motion": "stretches P–S antisymmetrically"}, {"frequency_cm-1": 571, "symmetry": "B3u (∥ a)", "relative_intensity": 13, "raman_active": false, "kinetic_energy": "P 65%, S 35%", "motion": "stretches P–S antisymmetrically"}]}}, "structure": {"cell": {"a": 17.941, "b": 6.77, "c": 6.357}, "sites": [["Cs", "4c", 0.2066, 0.25, 0.0453], ["Pb", "4c", 0.484, 0.25, 0.7907], ["P", "4c", 0.4057, 0.25, 0.2815], ["S", "4c", 0.0181, 0.25, 0.1544], ["S", "4c", 0.3439, 0.25, 0.5492], ["S", "8d", 0.1169, 0.5055, 0.6028]], "relaxed_in": "r²SCAN+rVV10", "starting_structure": "a measured one from the Crystallography Open Database"}, "ground_state": {"method": "r²SCAN+rVV10", "program": "dft", "energy_above_hull_meV_per_atom": 0, "magnetic_order": "none"}, "notes_on_the_results": {"notes": ["No line or strength counts as a value, since the structure is unstable.", "The Born charges, as means over directions and each element's atoms, are 1.47 for Cs, 3.30 for Pb, 2.42 for P and −1.80 for S. A line's dipole needn't follow from the mean Born charges, since their principal values run from 1.17 to 1.90 for Cs, from 2.30 to 4.34 for Pb, from 1.27 to 3.24 for P and from −2.72 to −0.94 for S.", "An imaginary frequency means that in r²SCAN+rVV10 the crystal would distort along that vibration. Moving the atoms along the vibration at 38i cm⁻¹ would lower the space group to P2_12_12_1."]}, "run_times": {"this_property": ["r²SCAN+rVV10 finite-difference Γ-point phonons with their ground state (28 atoms, 18 k-points): 2.7 min on 16 vCPUs (Intel Xeon).", "r²SCAN DFPT permittivity and Born charges with their ground state (28 atoms, 18 k-points, further k-points of its own for the field's response): 47 s on 16 vCPUs (AMD EPYC).", "Together these used 55 vCPU-minutes."]}}